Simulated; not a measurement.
{"formula": "NaNiF4", "space_group": "P2_1/c", "property": "Bader charges", "method": {"name": "r²SCAN+U (U = 2.4 eV on Ni), with Bader's analysis of the density", "program": "our DFT code", "known_error": "In our tests on over 100 crystals, our DFT code's and VASP's mean charges of an element differed by 0.01 e in the median, and by about 0.3 e at most, in perchlorates, where our DFT code's match a calculation with all the electrons."}, "notes": ["A Bader charge is not an oxidation state: in a salt it's usually smaller, and in an alloy it also counts how the atoms share the space.", "Our own script averages the atoms' charges, and gives any maximum of the density on a bond between two like atoms of a non-metal or metalloid to those atoms.", "The remaining notes are on the crystal's structure and ground state.", "In our tests on five chlorides and bromides, the gap in r²SCAN with a U was up to 1.5 eV too narrow. We have tested no fluoride, whose gap may be several eV too narrow.", "r²SCAN+U can choose the wrong magnetic order, or give one to a crystal that really has none."], "caution": "The crystal's structure or ground state is in some doubt; see the notes after the results.", "structure": {"cell": {"a": 5.648, "b": 4.817, "c": 5.487, "beta": 106.75}, "sites": [["Na", "2a", 0, 0, 0], ["Ni", "2d", 0.5, 0, 0.5], ["F", "4e", 0.1934, 0.136, 0.4011], ["F", "4e", 0.3895, 0.7218, 0.6681]], "relaxed_in": "r²SCAN+U (U = 2.4 eV on Ni)", "starting_structure": "a calculated one, made by putting other elements into a structure from the Materials Project or the Crystallography Open Database and relaxing it with the learned potential PET-OMat"}, "values": {"mean_charges_e": {"Na": 0.91, "Ni": 1.76, "F": -0.67}, "mean_basin_volumes_Å3": {"Na": 8.2, "Ni": 7.2, "F": 14.0}}, "ground_state": {"method": "r²SCAN+U", "program": "our DFT code", "energy_above_hull_meV_per_atom": 14, "magnetic_order": "ferromagnetic", "kind_of_order_is_decided_in_this_method": false}, "notes_on_the_results": {"notes": ["The remaining notes are on the crystal's structure and ground state.", "The magnetic order is undecided, since the lowest states are too close to rank with confidence."]}, "run_times": {"this_property": ["Our DFT code, r²SCAN+U single point with Bader charges (12 atoms, 288 k-points, spin-polarised): 29 s on 16 vCPUs (Intel Xeon)."]}}